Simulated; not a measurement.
{"formula": "Ba2SmInTe5", "space_group": "Cmc2_1", "property": "relaxed structure and ground state", "method": {"name": "r²SCAN+rVV10", "program": "our DFT code", "spin_orbit_shift_from": {"band gap": "r²SCAN+SOC in VASP"}, "in_general": "The crystal is relaxed with density functional theory in our DFT code, a plane-wave PAW code, using r²SCAN+rVV10, with spin. That is r²SCAN, a meta-GGA functional, with the nonlocal rVV10 term for dispersion forces. DFT starts from a learned potential's guess (PET-MAD or PET-OMat) where that lies near the starting structure, and from the starting structure too where the guess goes far. A few collinear magnetic orders are tried wherever a moment survives, and the relaxation keeps the starting symmetry unless such an order lowers it. All this is at 0 K, for perfectly ordered crystals, without zero-point energy, spin–orbit coupling or a Hubbard U.", "caveats": ["Sm's empty 4f level may really lie below the conduction band, and narrow the gap.", "The edges weren't searched for, so the gap with spin–orbit coupling may be narrower.", "Holding 4f in the core leaves false steps in formation energy. Beyond La's own error against measurement, our sesquioxides in plain r²SCAN are bound too weakly by 0.4 eV for each Pr, 0.25 for Nd and 0.1 for Sm, and too strongly by up to 0.1 for Tb to Er and 0.2 for Tm.", "The steps are smaller in alloys. The energy above competing phases mostly cancels these steps. A frozen 4f shell overstates the lanthanides' contraction. In our r²SCAN tests against measured cells, insulators' volumes were typically 2% too large with Pr or Nd and 1 to 2% too small with Dy to Tm, against 0.5% too large with Y, La or Lu.", "Our PAW files hold the 4f electrons of Sm in the core, as those of a trivalent ion, so its 4f moments and levels are left out unless a method treats that shell by name."]}, "notes": ["Sm is calculated as trivalent, with its 4f electrons held in the core, so their moment and levels are left out. Its PAW file is pslibrary's, regenerated by Quantum ESPRESSO 7.5's atomic code with an added f projector that was set by agreement with VASP.", "Holding 4f in the core leaves false steps in formation energy. Beyond La's own error against measurement, our sesquioxides in plain r²SCAN are bound too weakly by 0.4 eV for each Pr, 0.25 for Nd and 0.1 for Sm, and too strongly by up to 0.1 for Tb to Er and 0.2 for Tm. Gd's and Lu's, with 4f in the valence, are 0.15 and 0.2 too weak on that scale. The steps are smaller in alloys. The energy above competing phases mostly cancels these steps. A frozen 4f shell overstates the lanthanides' contraction. In our r²SCAN tests against measured cells, insulators' volumes were typically 2% too large with Pr or Nd and 1 to 2% too small with Dy to Tm, against 0.5% too large with Y, La or Lu. Sm's empty 4f level may really lie below the conduction band, and narrow the gap."], "structure": {"cell": {"a": 4.571, "b": 20.313, "c": 14.19}, "sites": [["Ba", "4a", 0, 0.1186, 0], ["Ba", "4a", 0, 0.1292, 0.3657], ["Sm", "4a", 0, 0.2091, 0.6646], ["In", "4a", 0, 0.4437, 0.2482], ["Te", "4a", 0, 0.0474, 0.6315], ["Te", "4a", 0, 0.2923, 0.018], ["Te", "4a", 0, 0.3107, 0.3204], ["Te", "4a", 0, 0.358, 0.6808], ["Te", "4a", 0, 0.4959, 0.9205]], "relaxed_in": "r²SCAN+rVV10", "starting_structure": "a measured one from the Crystallography Open Database", "before_relaxation": {"space_group": "Cmc2_1", "cell": {"a": 4.535, "b": 20.151, "c": 14.086}, "sites": [["Ba", "4a", 0, 0.1184, 0], ["Ba", "4a", 0, 0.1293, 0.3657], ["Sm", "4a", 0, 0.2089, 0.6646], ["In", "4a", 0, 0.444, 0.2475], ["Te", "4a", 0, 0.0476, 0.631], ["Te", "4a", 0, 0.2924, 0.0178], ["Te", "4a", 0, 0.3107, 0.3205], ["Te", "4a", 0, 0.3584, 0.6809], ["Te", "4a", 0, 0.496, 0.9199]]}}, "values": {"volume_Å3_per_atom": 36.6, "density_g_per_cm3": 5.94, "band_gap_eV": 1.01, "least_direct_gap_eV": 1.01, "band_gap_with_spin_orbit_eV": 0.79, "magnetic_order_without_4f_moments": "none"}, "measured": ["Measured at 153 K: a = 4.535 Å, b = 20.151 Å and c = 14.086 Å (Yin et al., Inorganic Chemistry, 2012; COD 4330902). The relaxed volume is 2.4% larger. In the measured cell, the relaxed fractional coordinates put every atom within 0.01 Å of its measured place."], "notes_on_the_results": {"notes": ["Relaxed Ba₂SmInTe₅: space group Cmc2_1, 18 atoms in the primitive cell, 36.60 Å³ per atom, 5.94 g/cm³", "Neighbours: Ba1 and Ba2 have 8 Te at 3.47 to 4.12 Å [more Te from 4.89 Å]. Sm has 6 Te at 3.03 to 3.32 Å [SmTe₆ octahedron, angles 84 to 95°]. In has 4 Te (1 at 2.74, 2 at 2.83 and 1 at 2.89 Å) [InTe₄, with angles of 96, 105, 108 and 120°]. Te1 has 2 In at 2.83 Å (108° apart), 1 Sm at 3.32 Å and 2 Ba at 3.85 and 4.12 Å. Te2 has 2 Sm at 3.09 Å (95° apart) and 3 Ba (2 at 3.53 and 1 at 3.54 Å). Te3 has 1 In at 2.89 Å, 2 Sm at 3.21 Å and 3 Ba (2 at 3.71 and 1 at 3.74 Å). Te4 has 1 Sm at 3.03 Å and 4 Ba (2 at 3.47 and 2 at 3.49 Å). Te5 has 1 In at 2.74 Å and 4 Ba (2 at 3.51 and 2 at 3.56 Å).", "Formation energy: −1.578 eV per atom, from bcc Ba (space group Im-3m), rhombohedral Sm (space group R-3m), fcc In (space group Fm-3m) and trigonal Te (space group P3_121).", "Magnetism: no moments survive from a start with parallel spins. Sm's 4f moment is left out, since its 4f electrons are held in the core.", "Band gap (r²SCAN+rVV10): 1.01 eV, direct, at Γ.", "Band gap in VASP's r²SCAN, with spin–orbit coupling: 0.79 eV, against 1.01 eV without it. The edges weren't searched for, so the gap with it may be narrower. The same change would take the gap in our DFT code's r²SCAN+rVV10 to 0.79 eV, and leave it direct, or nearly so.", "In VASP's r²SCAN the coupling raises the formation energy by 0.013 eV per atom, which would take the value in our DFT code's r²SCAN+rVV10 to −1.565."]}, "run_times": {"this_calculation": ["The learned potential PET-OMat, first guess at the structure, which DFT may not use (18 atoms): 9 s on 4 vCPUs (AMD EPYC).", "Our DFT code, r²SCAN+rVV10 single point (18 atoms, 20 k-points, spin-polarised): 49 s on 4 vCPUs (AMD EPYC).", "Our DFT code, r²SCAN+rVV10 relaxation, 2 runs (18 atoms): 39 s (20 k-points, 8 steps) and 61 s (81 k-points, 4 steps) on 16 vCPUs.", "Our DFT code, r²SCAN+rVV10 single point with band energies (18 atoms, 20 k-points, bands at 26 k-points): 25 s on 16 vCPUs (Intel Xeon).", "Our DFT code, r²SCAN+rVV10 single point with band energies (18 atoms, 20 k-points, bands at 4 k-points): 38 s on 4 vCPUs (AMD EPYC)."]}}